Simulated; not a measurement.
{"formula": "YbHg3", "space_group": "P6_3/mmc", "property": "Bader charges", "method": {"name": "r²SCAN, with Bader's analysis of the density", "program": "our DFT code", "known_error": "In our tests on over 100 crystals, our DFT code's and VASP's mean charges of an element differed by 0.01 e in the median, and by about 0.3 e at most, in perchlorates, where our DFT code's match a calculation with all the electrons."}, "notes": ["A Bader charge is not an oxidation state: in a salt it's usually smaller, and in an alloy it also counts how the atoms share the space.", "Our own script averages the atoms' charges, and gives any maximum of the density on a bond between two like atoms of a non-metal or metalloid to those atoms.", "Electrons between the atoms, as in an electride, count as an atom's unless the density has a maximum there.", "The values leave out spin–orbit coupling.", "The remaining notes are on the crystal's structure and ground state.", "r²SCAN binds trivalent Yb too weakly, by about 0.6 eV for each Yb atom beyond its usual error, and divalent YbCl₂ by 0.4, in our tests against measurement. It also puts Yb's filled 4f levels too high, which narrows the gap of a compound of divalent Yb or closes it."], "caution": "The crystal's structure or ground state is in some doubt; see the notes after the results.", "values": {"mean_charges_e": {"Yb": 1.45, "Hg": -0.48}, "mean_basin_volumes_Å3": {"Yb": 16.9, "Hg": 26.3}}, "structure": {"cell": {"a": 6.622, "c": 5.043}, "sites": [["Yb", "2c", "1/3", "2/3", 0.25], ["Hg", "6h", 0.8358, 0.6716, 0.25]], "relaxed_in": "r²SCAN", "starting_structure": "a calculated one from the Materials Project"}, "ground_state": {"method": "r²SCAN", "program": "our DFT code", "energy_above_hull_meV_per_atom": 0, "magnetic_order": "none"}, "notes_on_the_results": {"notes": ["The remaining notes are on the crystal's structure and ground state.", "Spin–orbit coupling takes the ground state's density of states at the Fermi level from 0.54 to 0.83 per eV per atom. So large a change may come from a sharp peak, and is then unreliable."]}, "run_times": {"this_property": ["Our DFT code, r²SCAN single point with Bader charges (8 atoms, 640 k-points): 39 s on 4 vCPUs (AMD EPYC)."]}}